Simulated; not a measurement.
{"formula": "K3Ac2BiS6", "space_group": "C2/m", "property": "refractive index and optical absorption", "method": {"name": "r²SCAN with spin–orbit coupling, by independent particles, with the shift that would give HSE06's gap without the coupling, and without excitons, local fields or phonons", "program": "dft", "known_error": "In our tests it missed 15 measured gaps of compounds of Tl, Pb or Bi by 0.4 eV on average, mostly too low, and eight refractive indices were 4% too high."}, "notes": ["Each transition is smeared by 0.1 eV, which limits how well an onset is placed.", "The remaining notes are on the crystal's structure and ground state.", "Without spin–orbit coupling, the gap in r²SCAN+rVV10 of a compound of Pb, Bi or Po can be far wider than the real one, as it is in PbTe and Bi₂Te₃.", "With spin–orbit coupling a gap in r²SCAN+rVV10 is usually too narrow, so it needn't be nearer the real one than the gap without."], "structure": {"cell": {"a": 7.462, "b": 12.924, "c": 7.721, "beta": 108.79}, "sites": [["K", "2a", 0, 0, 0], ["K", "4g", 0, 0.3349, 0], ["Bi", "2d", 0, 0.5, 0.5], ["Ac", "4h", 0, 0.1668, 0.5], ["S", "4i", 0.2503, 0, 0.716], ["S", "8j", 0.2333, 0.3391, 0.7174]], "relaxed_in": "r²SCAN+rVV10", "starting_structure": "a calculated one from the Alexandria database"}, "values": {"refractive_index_at_long_wavelengths": 2.3, "electronic_permittivity": 5.3, "refractive_index_at_589_nm": 2.48, "refractive_index_at_589_nm_by_polarisation": {"perpendicular to the ab plane": 2.35, "along b": 2.54, "along a": 2.54}, "birefringence_at_long_wavelengths": 0.141, "birefringence_at_589_nm": 0.189, "abbe_number": 8.4, "onset_of_direct_absorption_at_1_per_μm_eV": 3.23, "onset_above_band_gap_eV": 0.03, "onset_of_direct_absorption_at_10_per_μm_eV": 3.23, "direct_absorption_at_589_nm_per_μm": 0, "efficiency_of_an_ideal_solar_cell_0.5_μm_thick_by_direct_absorption_percent": 2.6}, "ground_state": {"method": "r²SCAN+rVV10", "program": "dft", "energy_above_hull_meV_per_atom": 3, "magnetic_order": "none"}, "notes_on_the_results": {"notes": ["Every transition is moved up by 0.45 eV, which without the coupling would make the least direct gap 3.96 eV, as in HSE06. The coupling narrows r²SCAN's least direct gap by 0.72 eV, to 2.78 eV, which the shift makes 3.23 eV. It narrows r²SCAN's band gap by 0.61 eV, and the same change turns the 3.81 eV in HSE06 into 3.20 eV.", "Up to 10 eV, the mean ε₂, smoothed by 0.1 eV, has peaks of 5.1 at 3.3 eV, 5.7 at 3.9 eV, 8.5 at 5.4 eV and 6.1 at 7.8 eV.", "Without the coupling, by the same functional and shift, absorption would reach 1 per μm at 3.96 eV, which is 0.15 eV above its band gap of 3.81 eV; the index at 589 nm would be 2.40; the Abbe number would be 12.8; a film's efficiency would be 0.0%."]}, "run_times": {"this_property": ["r²SCAN single point, 2 runs (12 atoms): 10 s (3×3×3 k-mesh) and 29 s (5×5×5 k-mesh) on 4 vCPUs (AMD EPYC).", "r²SCAN single point with band energies, 2 runs (12 atoms, 3×3×3 k-mesh): 10 s (bands at 56 k-points) and 12 s (bands at 70 k-points) on 16 vCPUs (AMD EPYC).", "r²SCAN single point with band energies (12 atoms, 3×3×3 k-mesh, bands at 15 k-points): 16 s on 4 vCPUs (AMD EPYC).", "HSE06 single point with band energies (12 atoms, 3×3×3 k-mesh, bands at 9 k-points): 25 s on 16 vCPUs (AMD EPYC).", "r²SCAN+SOC single point with band energies (12 atoms, 3×3×3 k-mesh, with a search for the band edges over many further k-points): 6.4 min on 16 vCPUs (AMD EPYC).", "r²SCAN+SOC single point with independent-particle optics (12 atoms, 36 k-points, 972-point k-mesh for the optics, 174 empty bands): 34 min on 32 vCPUs (Intel Xeon).", "r²SCAN single point with independent-particle optics (12 atoms, 36 k-points, 972-point k-mesh for the optics, 87 empty bands): 2.4 min on 16 vCPUs (AMD EPYC).", "r²SCAN single point with independent-particle optics (12 atoms, 60 k-points, 87 empty bands, k·p interpolation between the k-points): 15 min on 4 vCPUs (Intel Xeon).", "Together these used 22 vCPU-hours."]}}